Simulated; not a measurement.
{"material": "Au(111) on NiSi(011) (MnP structure)", "family": "metal films on silicides and a germanide", "design": {"metal": "Au(111)", "substrate": "NiSi(011)"}, "interface": "Au(111) on NiSi(011) (MnP structure)", "metal_structure": "fcc", "model": "A clean film on a clean face, at 0 K. It is strained to a common cell with at least six of its atoms to a layer, and never to a smaller one or a multiple of that, even where the two lattices match, so it usually meets the face at many different sites. The work of adhesion is the work to part them, or twice the metal's surface energy if that is less. The contact angle follows from it by the Young–Dupré equation.", "method": "r²SCAN+rVV10 with PAW at 450 eV, in the DFT code. The learned potential PET-MAD searched for the face's reconstruction and the film's placing, and DFT relaxed the lowest that it found, with the ceramic's lower half held and the film's outer layers rigid. There is no dipole correction. Each material's crystal and surface energy, and an insulator's band edges, were calculated once beforehand, and aren't among this design's timed runs.", "check_against_measurements": {"summary": "No measurement of wetting was found for these crystals, so the values are unchecked. On insulating oxides and halides, the same method's changes were 0.73 J/m² off, against 0.84 for predicting none.", "properties": {}}, "work_of_adhesion_J_per_m2": 2.45, "work_to_part_J_per_m2": 2.49, "work_to_part_before_sides_relax_J_per_m2": 2.65, "work_to_part_by_PET_MAD_J_per_m2": 1.88, "given_back_as_sides_relax_J_per_m2": {"film": 0.14, "ceramic": 0.03}, "contact_angle_degrees": 0, "metal_surface_energy_J_per_m2": 1.22, "ceramic_surface_energy_mean_of_both_faces_J_per_m2": 1.97, "first_layer_above_highest_ceramic_atom_angstrom": 1.86, "first_layer_to_nearest_ceramic_atom": {"Au–Si": {"least_angstrom": 2.37, "mean_angstrom": 2.52, "film_atoms": 14, "film_atoms_near_the_least": 13, "near_means_within_angstrom": 0.35}, "Au–Ni": {"least_angstrom": 2.73, "mean_angstrom": 2.95, "film_atoms": 14, "film_atoms_near_the_least": 10, "near_means_within_angstrom": 0.35}}, "in_the_top_angstrom_of_a_cell_of_the_bare_face": "2 Si and 4 Ni", "area_angstrom2": 99.2, "film_principal_strains": [0.0169, -0.0429], "angle_as_laid_between_film_shortest_in_plane_bond_and_face_shortest_repeat_degrees": 28.5, "k_mesh": [5, 2, 1], "crystals": ["NiSi is indexed in Pnma, with a = 5.106 Å, b = 3.337 Å, c = 5.549 Å, as DFT relaxed it. It started from the Crystallography Open Database's entry 2300558, which PET-MAD relaxed first."], "structure_relaxed_by_PET_MAD": {"cell_angstrom": [[5.106, 0.0, 0.0], [0.0, 19.424, 0.0], [0.0, 0.0, 27.689]], "elements": ["Si", "Si", "Si", "Si", "Si", "Si", "Ni", "Ni", "Ni", "Ni", "Ni", "Ni", "Ni", "Ni", "Ni", "Ni", "Ni", "Ni", "Si", "Si", "Si", "Si", "Si", "Si", "Si", "Si", "Si", "Si", "Si", "Si", "Ni", "Ni", "Ni", "Ni", "Ni", "Ni", "Ni", "Ni", "Ni", "Ni", "Ni", "Ni", "Si", "Si", "Si", "Si", "Si", "Si", "Si", "Si", "Si", "Si", "Si", "Si", "Ni", "Ni", "Ni", "Ni", "Ni", "Ni", "Ni", "Ni", "Ni", "Ni", "Ni", "Ni", "Si", "Si", "Si", "Si", "Si", "Si", "Au", "Au", "Au", "Au", "Au", "Au", "Au", "Au", "Au", "Au", "Au", "Au", "Au", "Au", "Au", "Au", "Au", "Au", "Au", "Au", "Au", "Au", "Au", "Au", "Au", "Au", "Au", "Au", "Au", "Au", "Au", "Au", "Au", "Au", "Au", "Au", "Au", "Au", "Au", "Au", "Au", "Au", "Au", "Au", "Au", "Au", "Au", "Au", "Au", "Au", "Au", "Au", "Au", "Au", "Au", "Au"], "positions_angstrom": [[3.425, 2.811, 5.5], [3.425, 9.286, 5.5], [3.425, 15.76, 5.5], [4.239, 6.049, 5.501], [4.239, 12.524, 5.501], [4.239, 18.999, 5.501], [0.003, 1.52, 6.281], [0.003, 7.994, 6.281], [0.003, 14.469, 6.281], [2.553, 4.756, 6.278], [2.553, 11.231, 6.278], [2.553, 17.706, 6.278], [5.042, 4.122, 6.485], [5.042, 10.596, 6.485], [5.042, 17.071, 6.485], [2.62, 0.884, 6.486], [2.62, 7.359, 6.486], [2.62, 13.834, 6.486], [0.93, 6.051, 7.211], [0.93, 12.526, 7.211], [0.93, 19.001, 7.211], [1.627, 2.815, 7.211], [1.627, 9.289, 7.211], [1.627, 15.764, 7.211], [3.5, 4.282, 8.248], [3.5, 10.757, 8.248], [3.5, 17.232, 8.248], [4.16, 1.044, 8.248], [4.16, 7.519, 8.248], [4.16, 13.994, 8.248], [0.041, 2.973, 8.989], [0.041, 9.448, 8.989], [0.041, 15.923, 8.989], [2.513, 6.211, 8.989], [2.513, 12.686, 8.989], [2.513, 19.161, 8.989], [5.074, 5.659, 9.314], [5.07, 12.13, 9.337], [5.075, 18.597, 9.338], [2.591, 2.417, 9.33], [2.585, 8.885, 9.332], [2.587, 15.371, 9.311], [0.947, 1.092, 10.101], [0.953, 7.56, 10.148], [0.94, 14.057, 10.066], [1.617, 4.344, 10.064], [1.607, 10.803, 10.103], [1.601, 17.27, 10.148], [4.209, 2.628, 11.096], [4.174, 9.102, 11.118], [4.168, 15.629, 11.095], [3.488, 5.92, 11.096], [3.445, 12.341, 11.102], [3.481, 18.812, 11.12], [0.078, 4.59, 11.785], [0.049, 11.057, 11.849], [0.062, 17.534, 11.925], [2.501, 1.345, 11.849], [2.487, 7.826, 11.931], [2.474, 14.305, 11.798], [2.602, 3.953, 12.033], [2.564, 10.429, 12.108], [2.559, 16.901, 12.164], [5.091, 0.718, 12.102], [5.098, 7.191, 12.162], [5.057, 13.664, 12.03], [0.921, 2.708, 12.854], [0.845, 9.189, 12.926], [0.835, 15.57, 12.894], [1.713, 5.86, 12.889], [1.625, 12.419, 12.862], [1.698, 18.896, 12.917], [7.57, 6.759, 15.004], [4.846, 5.355, 14.389], [7.685, 9.53, 14.747], [5.003, 8.091, 14.9], [7.76, 12.321, 15.002], [5.078, 10.913, 14.663], [7.889, 15.083, 14.429], [5.212, 13.692, 14.775], [7.718, 17.827, 14.925], [5.154, 16.491, 14.984], [7.666, 20.632, 14.664], [5.062, 19.257, 14.736], [7.533, 23.4, 14.784], [4.993, 22.03, 14.991], [4.229, 6.714, 17.318], [6.734, 5.317, 17.359], [4.226, 9.507, 17.315], [6.78, 8.119, 17.375], [4.285, 12.266, 17.31], [6.793, 10.876, 17.354], [4.239, 15.026, 17.313], [6.807, 13.671, 17.354], [4.26, 17.822, 17.35], [6.837, 16.423, 17.357], [4.204, 20.588, 17.333], [6.778, 19.216, 17.335], [4.188, 23.389, 17.326], [6.781, 21.976, 17.326], [5.923, 6.69, 19.822], [3.369, 5.302, 19.822], [5.923, 9.465, 19.822], [3.369, 8.077, 19.822], [5.923, 12.24, 19.822], [3.369, 10.852, 19.822], [5.923, 15.014, 19.822], [3.369, 13.627, 19.822], [5.923, 17.79, 19.822], [3.369, 16.402, 19.822], [5.923, 20.564, 19.822], [3.369, 19.177, 19.822], [5.923, 23.339, 19.822], [3.369, 21.952, 19.822], [7.625, 6.69, 22.19], [5.072, 5.302, 22.19], [7.625, 9.465, 22.19], [5.072, 8.077, 22.19], [7.625, 12.24, 22.19], [5.072, 10.852, 22.19], [7.625, 15.015, 22.19], [5.072, 13.627, 22.19], [7.625, 17.79, 22.19], [5.072, 16.402, 22.19], [7.625, 20.564, 22.19], [5.072, 19.177, 22.19], [7.625, 23.339, 22.19], [5.072, 21.952, 22.19]]}, "structure_relaxed_by_DFT": {"cell_angstrom": [[5.106, 0.0, 0.0], [0.0, 19.424, 0.0], [0.0, 0.0, 27.689]], "elements": ["Si", "Si", "Si", "Si", "Si", "Si", "Ni", "Ni", "Ni", "Ni", "Ni", "Ni", "Ni", "Ni", "Ni", "Ni", "Ni", "Ni", "Si", "Si", "Si", "Si", "Si", "Si", "Si", "Si", "Si", "Si", "Si", "Si", "Ni", "Ni", "Ni", "Ni", "Ni", "Ni", "Ni", "Ni", "Ni", "Ni", "Ni", "Ni", "Si", "Si", "Si", "Si", "Si", "Si", "Si", "Si", "Si", "Si", "Si", "Si", "Ni", "Ni", "Ni", "Ni", "Ni", "Ni", "Ni", "Ni", "Ni", "Ni", "Ni", "Ni", "Si", "Si", "Si", "Si", "Si", "Si", "Au", "Au", "Au", "Au", "Au", "Au", "Au", "Au", "Au", "Au", "Au", "Au", "Au", "Au", "Au", "Au", "Au", "Au", "Au", "Au", "Au", "Au", "Au", "Au", "Au", "Au", "Au", "Au", "Au", "Au", "Au", "Au", "Au", "Au", "Au", "Au", "Au", "Au", "Au", "Au", "Au", "Au", "Au", "Au", "Au", "Au", "Au", "Au", "Au", "Au", "Au", "Au", "Au", "Au", "Au", "Au"], "positions_angstrom": [[3.425, 2.811, 5.5], [3.425, 9.286, 5.5], [3.425, 15.76, 5.5], [4.239, 6.049, 5.501], [4.239, 12.524, 5.501], [4.239, 18.999, 5.501], [0.003, 1.52, 6.281], [0.003, 7.994, 6.281], [0.003, 14.469, 6.281], [2.553, 4.756, 6.278], [2.553, 11.231, 6.278], [2.553, 17.706, 6.278], [5.042, 4.122, 6.485], [5.042, 10.596, 6.485], [5.042, 17.071, 6.485], [2.62, 0.884, 6.486], [2.62, 7.359, 6.486], [2.62, 13.834, 6.486], [0.93, 6.051, 7.211], [0.93, 12.526, 7.211], [0.93, 19.001, 7.211], [1.627, 2.815, 7.211], [1.627, 9.289, 7.211], [1.627, 15.764, 7.211], [3.5, 4.282, 8.248], [3.5, 10.757, 8.248], [3.5, 17.232, 8.248], [4.16, 1.044, 8.248], [4.16, 7.519, 8.248], [4.16, 13.994, 8.248], [0.041, 2.973, 8.989], [0.041, 9.448, 8.989], [0.041, 15.923, 8.989], [2.513, 6.211, 8.989], [2.513, 12.686, 8.989], [2.513, 19.161, 8.989], [5.073, 5.651, 9.304], [5.068, 12.118, 9.317], [5.074, 18.588, 9.317], [2.592, 2.406, 9.315], [2.587, 8.876, 9.315], [2.588, 15.364, 9.304], [0.951, 1.083, 10.091], [0.958, 7.555, 10.136], [0.94, 14.047, 10.062], [1.615, 4.335, 10.06], [1.603, 10.794, 10.093], [1.595, 17.266, 10.137], [4.209, 2.616, 11.094], [4.176, 9.093, 11.114], [4.174, 15.606, 11.096], [3.487, 5.897, 11.094], [3.448, 12.328, 11.099], [3.484, 18.802, 11.113], [0.076, 4.571, 11.787], [0.049, 11.044, 11.844], [0.063, 17.514, 11.92], [2.505, 1.329, 11.841], [2.491, 7.805, 11.916], [2.477, 14.282, 11.792], [2.605, 3.94, 12.022], [2.57, 10.419, 12.086], [2.572, 16.891, 12.139], [5.089, 0.705, 12.081], [5.089, 7.18, 12.138], [5.056, 13.651, 12.024], [0.936, 2.683, 12.836], [0.858, 9.169, 12.9], [0.852, 15.555, 12.879], [1.703, 5.846, 12.875], [1.615, 12.396, 12.854], [1.697, 18.878, 12.898], [7.586, 6.78, 14.969], [4.829, 5.372, 14.369], [7.734, 9.557, 14.694], [5.034, 8.093, 14.88], [7.834, 12.349, 14.958], [5.15, 10.924, 14.662], [7.949, 15.107, 14.373], [5.268, 13.71, 14.757], [7.737, 17.832, 14.905], [5.193, 16.515, 14.96], [7.618, 20.642, 14.666], [5.036, 19.282, 14.683], [7.508, 23.418, 14.761], [4.952, 22.052, 14.945], [4.242, 6.723, 17.254], [6.727, 5.321, 17.272], [4.24, 9.52, 17.226], [6.799, 8.128, 17.304], [4.321, 12.272, 17.258], [6.818, 10.882, 17.258], [4.245, 15.028, 17.223], [6.829, 13.679, 17.267], [4.27, 17.829, 17.29], [6.851, 16.427, 17.287], [4.195, 20.592, 17.258], [6.766, 19.225, 17.236], [4.183, 23.402, 17.251], [6.777, 21.983, 17.245], [5.91, 6.697, 19.673], [3.357, 5.309, 19.673], [5.91, 9.472, 19.673], [3.357, 8.084, 19.673], [5.91, 12.246, 19.673], [3.357, 10.859, 19.673], [5.91, 15.021, 19.673], [3.357, 13.634, 19.673], [5.91, 17.796, 19.673], [3.357, 16.409, 19.673], [5.91, 20.571, 19.673], [3.357, 19.184, 19.673], [5.91, 23.346, 19.673], [3.357, 21.959, 19.673], [7.612, 6.697, 22.04], [5.059, 5.309, 22.04], [7.612, 9.472, 22.04], [5.059, 8.084, 22.04], [7.612, 12.246, 22.04], [5.059, 10.859, 22.04], [7.612, 15.022, 22.04], [5.059, 13.634, 22.04], [7.612, 17.796, 22.04], [5.059, 16.409, 22.04], [7.612, 20.571, 22.04], [5.059, 19.184, 22.04], [7.612, 23.346, 22.04], [5.059, 21.959, 22.04]]}, "work_of_adhesion_is_capped": "The calculated work to part is larger than the metal's own work of cohesion, so the work of adhesion is the latter. The work to part is the interface's, and a margin of under about 0.1 J/m² doesn't settle which would break first.", "run_times": ["search of a film's placings with PET-MAD (128 atoms): 59 s on 16 vCPUs (Intel Xeon).", "r²SCAN+rVV10 relaxation of a slab, 5 runs (56 to 128 atoms): 88 to 401 s each on 16 vCPUs (AMD EPYC, Intel Xeon)."]}